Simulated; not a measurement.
{"formula": "Ag2ZnIn2S5", "space_group": "Cm", "property": "point defect", "of": {"defect": "Ag on Zn's site"}, "method": {"name": "r²SCAN supercell at one k-point, searched from several starting structures in PBEsol, corrected for its size, and set against HSE06's band edges", "program": "VASP 6.6.1, with our DFT code for the band edges and the permittivity, and pydefect 0.10.1 for the correction", "known_error": "This sort of defect wasn't checked systematically, but donors' levels deeper than 0.1 eV were 0.4 eV from measured ones on average, and anion vacancies' 0.6 eV; formation energies were 0.5 eV off for Schottky and Frenkel pairs, nearly all in halides, and a like calculation of neutral oxygen vacancies was 0.8 eV off."}, "notes": ["Charges from +1 to −3 were calculated, in a supercell of 50 atoms whose images lie 9.9 Å apart. There, at one mean-value k-point, away from Γ, VASP relaxed 15 defect structures with PBEsol, and then, with r²SCAN, the best at each charge that the defect held. A relaxation stops, often at its first step in the second functional, once it is predicted to gain under 4 meV more in the first or 8 meV in the second, and that gain is counted. One that runs out of steps may have up to 50 meV left. The size correction (after Kumagai and Oba) uses a static permittivity of 9.2 to 10.2 by axis.", "Where Ag has a partly filled d or f shell, its levels are less sure, since r²SCAN misplaces such a shell.", "Only the nearest neighbours are listed, so longer bonds may be left out.", "The remaining notes are on the crystal's structure and ground state.", "r²SCAN puts Cu's and Ag's filled d levels too high, so such a compound's gap is typically 0.6 to 1.1 eV too narrow, and can close."], "caution": "Some of these results are doubtful; see the notes after them.", "structure": {"cell": {"a": 20.972, "b": 3.984, "c": 5.849, "beta": 106.12}, "sites": [["Ag", "2a", 0, 0, 0], ["Ag", "2a", 0.2118, 0, 0.206], ["Zn", "2a", 0.4117, 0, 0.4127], ["In", "2a", 0.6032, 0, 0.6118], ["In", "2a", 0.8092, 0, 0.8003], ["S", "2a", 0.1066, 0, 0.8678], ["S", "2a", 0.3167, 0, 0.067], ["S", "2a", 0.5033, 0, 0.2746], ["S", "2a", 0.7061, 0, 0.4747], ["S", "2a", 0.903, 0, 0.6209]], "relaxed_in": "r²SCAN", "starting_structure": "a calculated one, made by putting other elements into a structure from the Materials Project or the Crystallography Open Database and relaxing it with the learned potential PET-OMat"}, "values": {"host_band_gap_eV": 1.24, "stable_charges": [0, -1], "transition_levels": [{"charges": "0/-1", "above_valence_band_eV": 0.2, "below_conduction_band_eV": 1.04}], "formation_energy_with_fermi_level_at_valence_band_top_eV": {"0": 0.55, "-1": 0.75}, "formation_energy_with_fermi_level_in_mid_gap_eV": 0.13, "growth_for_these_energies": {"favours_the_defect": "most", "chemical_potentials_from_elements_at_0_K_eV": {"Ag": -0.17, "Zn": -1.93}, "in_equilibrium_with": ["the phases into which the crystal would decompose, in its place", "solid ZnS from the Materials Project", "solid AgS₂ (structure by analogy)", "solid Ag₂S from the Materials Project"]}, "opposite_growth": {"chemical_potentials_from_elements_at_0_K_eV": {"Ag": 0.0, "Zn": -1.28}, "in_equilibrium_with": ["the phases into which the crystal would decompose, in its place", "elemental Ag", "solid ZnS from the Materials Project", "solid AgInS₂ from the Materials Project", "solid AgIn₅S₈ from the Materials Project"], "adds_to_formation_energy_eV": 0.48}, "unpaired_electrons": {"0": 1, "-1": 0}}, "ground_state": {"method": "r²SCAN", "program": "our DFT code", "energy_above_hull_meV_per_atom": 21, "magnetic_order": "none"}, "notes_on_the_results": {"notes": ["Aligned by the mean electrostatic potential, HSE06's valence-band top lies 0.47 eV below r²SCAN's, and its conduction-band bottom 0.18 eV above r²SCAN's, whose gap is 0.60 eV with the supercell's settings. Unless it is said below, a deep level stays put while those edges move, so its depth changes by that edge's shift.", "At a charge of 0 the hole has a wide orbital made of the band's own states, so that hole's energy is counted from the valence-band top, and moves with it from r²SCAN to HSE06.", "At a charge of −1, it has 4 S at 2.48 to 2.61 Å, where Zn had 4 S at 2.28 to 2.41 Å. At a charge of 0, with one unpaired electron and 65% of the atoms' spin on five S and two Ag, it has 4 S at 2.46 to 2.62 Å, where Zn had 4 S at 2.28 to 2.41 Å.", "These energies put the crystal 21 meV per atom above its competing phases of other formulas, which is within the functional's error, so it is taken as level with them, which narrows the chemical potentials' range or fixes them.", "The following capture's numbers are only for information, and aren't settled, since a carrier has a wide orbital, which so small a cell confines. At a charge of 0 the defect can capture an electron from the conduction-band bottom, which frees 1.04 eV. The atoms then move, by 1.8 amu^½ Å in mass-weighted distance, and give 0.13 eV to phonons, so the emission peaks at 0.91 eV. Of that relaxation, 0.07 eV is the correction for the cell's size, mostly for the ions' polarisation beyond it. The motion and its forces are only those within the cell. They relax too little within the cell for the phonons' energy to be told from noise, but by a classical estimate the band is 0.19 eV wide at half its height at 300 K. As it came, that energy is 29 meV, for a Huang–Rhys factor of 4.4, which is only for information. The two states' parabolas cross 1.6 eV up, which is the classical barrier to capture without light. Any error in HSE06's gap passes into these energies.", "With the Fermi level at the valence-band top, the formation energy is 0.88 eV at a charge of +1. By these runs that charge is never stable, and in a larger cell the defect may not keep it.", "With the Fermi level less than 0.49 eV below the conduction-band bottom its energy is below zero, so it would form until it had pushed the Fermi level back."]}, "run_times": {"this_property": ["Our DFT code, r²SCAN single point (10 atoms, 40 k-points): 11 s on 4 vCPUs (Intel Xeon Platinum 8259CL).", "Our DFT code, HSE06 single point (10 atoms, 100 k-points): 4.2 min on 16 vCPUs (AMD EPYC).", "Our DFT code, r²SCAN single point with band energies (10 atoms, 100 k-points, bands at 4 k-points): 17 s on 4 vCPUs (AMD EPYC).", "Our DFT code, r²SCAN DFPT Γ-point phonons, permittivity and Born charges with their ground state (10 atoms, 160 k-points, further k-points of its own for the field's response): 12 min on 4 vCPUs (Intel Xeon Platinum 8124M).", "pydefect, finite-size charge corrections, 17 runs: 2 to 3 s each on 4 vCPUs, summing to 42 s.", "Its runs, timed or not, include those on the perfect crystal, and any on an element, but not those behind its hull of competing phases."]}}